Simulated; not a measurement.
{"formula": "BaEu2(PO4)2", "space_group": "R-3m", "property": "magnetic ground state among collinear orders", "method": {"name": "r²SCAN", "program": "dft", "known_error": "On compounds whose moments are Eu's in our tests, it told rightly whether a magnet has a net moment or is an antiferromagnet in 40 of 65, gave a net moment to 25 of the 51 antiferromagnets, and gave moments to all 6 that have no magnetic order. Its competing phases and elements may have used any of our builds. Put on one zero, their energies agreed within 0.13 meV per atom in nine of ten, but about one magnetic run in fifty ended in another state."}, "notes": ["The moments are spins alone, and a site's is that within a sphere whose radius is about 0.4 of its atom's shortest bond.", "r²SCAN can make the volume of a compound of divalent Eu 5% too small.", "r²SCAN puts europium's filled 4f states too high, so the real gap may be much wider than r²SCAN's."], "caution": "Some of these results are doubtful; see the notes after them.", "values": {"magnetic_order": "ferromagnetic", "kind_of_order_is_decided_in_this_method": false, "net_moment_μB_per_formula_unit": 14.0, "magnetisation_T": 0.94, "site_moments_μB": {"Eu": 6.8}, "list_of_orders": [{"order": "parallel spins", "energy_meV_per_magnetic_atom": 0}, {"order": "spins opposed in none of the Eu–Eu pairs at 3.53 Å, none at 5.44 Å and all at 6.01 Å", "energy_meV_per_magnetic_atom": 0.2}, {"order": "spins opposed in 1/6 of the Eu–Eu pairs at 3.53 Å, 1/3 at 5.44 Å and 2/3 at 6.01 Å", "energy_meV_per_magnetic_atom": 2.8}, {"order": "spins opposed in 1/3 of the Eu–Eu pairs at 3.53 Å, 2/3 at 5.44 Å and 2/3 at 6.01 Å", "energy_meV_per_magnetic_atom": 5.2}]}, "structure": {"cell": {"a": 5.44, "c": 20.212}, "sites": [["Ba", "3a", 0, 0, 0], ["Eu", "6c", 0, 0, 0.2067], ["P", "6c", 0, 0, 0.41], ["O", "6c", 0, 0, 0.3339], ["O", "18h", 0.1542, 0.8458, 0.5635]], "relaxed_in": "r²SCAN", "starting_structure": "a calculated one from the Open Quantum Materials Database"}, "ground_state": {"method": "r²SCAN", "program": "dft", "energy_above_hull_meV_per_atom": 23}, "notes_on_the_results": {"notes": ["By their coarse meshes of k-points, the list's energies can be several meV off.", "Going by its formulas, the lowest mixture of competing phases holds more trivalent Eu than the crystal does. r²SCAN binds that ion too weakly, and so puts the crystal too low against that mixture.", "The magnetic order is undecided, since the lowest states are too close to rank with confidence. One of them has opposed spins and no net moment, and the values are for another. The pairs that O bridges at over 140° are Eu–O–Eu at 5.44 Å (160°).", "This is the lowest state found from nine collinear starts. The list's distances and energies, per Eu, are from rougher runs with fewer k-points, on the structure relaxed from parallel spins. With the full k-points, and relaxed only where that promised a gain, the best other state lies 0.2 meV per Eu higher. The gap depends on the order: in r²SCAN and on the same k-points, another state, with opposed spins and no net moment, has a gap that is 0.12 eV wider. In the rougher runs, an opposed order at +2.8 meV per Eu has a gap in r²SCAN that is 0.21 eV wider than parallel spins'. The list leaves out further states, from +5.2 up."]}}